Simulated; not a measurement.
{"formula": "C10H5FN2", "space_group": "P-1", "property": "band gap", "method": {"name": "HSE06, without phonons or spin–orbit coupling, but for the values that name the coupling", "program": "dft", "known_error": ""}, "notes": ["Coordinates of k are in the reciprocal axes of the conventional cell."], "values": {"band_gap_eV": 3.08, "gap_type": "indirect", "valence_top_at": "zone-boundary point k = (0.5, −0.5, 0)", "conduction_bottom_at": "zone-boundary point k = (0, 0.5, −0.5)", "least_direct_gap_eV": 3.16, "least_direct_gap_at": "zone-boundary point k = (0, 0.5, −0.5)", "band_gap_with_spin_orbit_eV": 3.09}, "structure": {"cell": {"a": 6.818, "b": 7.029, "c": 8.896, "alpha": 104.68, "beta": 99.49, "gamma": 102.98}, "sites": [["C", "2i", 0.0053, 0.3869, 0.1728], ["C", "2i", 0.02, 0.0869, 0.7602], ["C", "2i", 0.0501, 0.7469, 0.9881], ["C", "2i", 0.0896, 0.2183, 0.9146], ["C", "2i", 0.1904, 0.0111, 0.2962], ["C", "2i", 0.1955, 0.4938, 0.2719], ["C", "2i", 0.2055, 0.6209, 0.4266], ["C", "2i", 0.2627, 0.846, 0.0525], ["C", "2i", 0.3345, 0.9792, 0.2063], ["C", "2i", 0.3896, 0.4934, 0.2345], ["H", "2i", 0.1247, 0.5938, 0.7749], ["H", "2i", 0.1247, 0.0589, 0.6833], ["H", "2i", 0.2529, 0.2971, 0.9575], ["H", "2i", 0.3708, 0.8147, 0.979], ["H", "2i", 0.4972, 0.0575, 0.2579], ["N", "2i", 0.2132, 0.727, 0.5517], ["N", "2i", 0.45, 0.5047, 0.7931], ["F", "2i", 0.2579, 0.1413, 0.445]], "relaxed_in": "r²SCAN+rVV10", "starting_structure": "a measured one from the Crystallography Open Database"}, "ground_state": {"method": "r²SCAN+rVV10", "program": "dft", "energy_above_hull_meV_per_atom": 397, "band_gap_eV": 2.42, "magnetic_order": "none"}, "notes_on_the_results": {"notes": ["The gap with spin–orbit coupling is HSE06's, plus the 0.01 eV that the coupling adds to the gap in r²SCAN on this structure.", "The remaining notes are on the crystal's structure and ground state.", "Its volume ends 8% smaller than in the measured structure from which it began. The calculation leaves out thermal and zero-point expansion."]}, "run_times": {"this_property": ["HSE06 single point with band energies (36 atoms, 30 k-points, bands at 6 k-points): 25 s on 16 vCPUs (AMD EPYC).", "r²SCAN single point, 2 runs (36 atoms): 8 s (30 k-points) and 29 s (120 k-points) on 16 vCPUs.", "r²SCAN single point with band energies, 3 runs (36 atoms, 30 k-points): from 7 s (bands at 15 k-points) to 14 s (bands at 106 k-points) on 16 vCPUs, summing to 32 s.", "r²SCAN+SOC single point with band energies (36 atoms, 30 k-points, with a search for the band edges over many further k-points): 20 s on 16 vCPUs (AMD EPYC).", "Together these used 30 vCPU-minutes.", "Of these, the runs added for a study of the band edges with spin–orbit coupling (methods run: r²SCAN, r²SCAN+SOC) used 24 vCPU-minutes.", "A calculation may also rest on runs that weren't added for it."]}}